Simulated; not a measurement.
{"formula": "Zr2VSi2", "space_group": "P4/mbm", "property": "Bader charges", "method": {"name": "r²SCAN, with Bader's analysis of the density", "program": "our DFT code", "known_error": "In our tests on over 100 crystals, our DFT code's and VASP's mean charges of an element differed by 0.01 e in the median, and by about 0.3 e at most, in perchlorates, where our DFT code's match a calculation with all the electrons."}, "notes": ["A Bader charge is not an oxidation state: in a salt it's usually smaller, and in an alloy it also counts how the atoms share the space.", "Our own script averages the atoms' charges, and gives any maximum of the density on a bond between two like atoms of a non-metal or metalloid to those atoms.", "Electrons between the atoms, as in an electride, count as an atom's unless the density has a maximum there.", "The remaining notes are on the crystal's structure and ground state.", "r²SCAN can give a metal moments that are too large, or that the real one lacks, and can choose the wrong order."], "values": {"mean_charges_e": {"Zr": 1.35, "V": 0.48, "Si": -1.59}, "mean_basin_volumes_Å3": {"Zr": 14.8, "V": 14.9, "Si": 20.6}}, "structure": {"cell": {"a": 6.696, "c": 3.817}, "sites": [["Zr", "4g", 0.1742, 0.6742, 0], ["V", "2b", 0, 0, 0.5], ["Si", "4h", 0.372, 0.872, 0.5]], "relaxed_in": "r²SCAN", "starting_structure": "a calculated one from the Alexandria database"}, "ground_state": {"method": "r²SCAN", "program": "our DFT code", "energy_above_hull_meV_per_atom": 57, "magnetic_order": "antiferromagnetic"}, "run_times": {"this_property": ["Our DFT code, r²SCAN single point with Bader charges (20 atoms, 256 k-points, spin-polarised): 32 s on 16 vCPUs (AMD EPYC)."]}}